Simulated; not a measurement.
{"property": "core-level binding energies and their shifts (XPS)", "surface": "bare C54-TiSi₂(001)", "species": "B2H6 (diborane), adsorbed whole. 1 of its B is bonded to 1 Ti of the surface; 2 of its H are each bonded to 1 Ti of the surface.", "structure_from": "r²SCAN+rVV10 in our DFT code relaxed it, after a search with a learned potential. It's the lowest structure found in which the adsorbate stays whole, but the search also met a lower product of a reaction. In that functional it lies at -0.66 eV from the clean slab and the free adsorbate.", "series": ["Core levels after adsorption of B2H6 on bare silicides and aluminides, changing the compound"], "slab": "The slab was cut from the bulk crystal, with 4 atomic layers. The lowest 2 are held at the bulk's places. Here its cell has 32 Ti, 64 Si, 2 B and 6 H in all, on 1.57 nm², which makes 0.64 of the added species per nm². This four-layer slab takes a slight (2×1) distortion, which is calculated and not a measured one. The clean face is metastable, as a rearranged form of a slab of 96 atoms lies about 1.1 eV lower in r²SCAN+rVV10.", "definition": "A binding energy is the energy that takes one electron out of that atom's core shell, with the other electrons relaxed and the nuclei held, as in the main line of an X-ray photoelectron spectrum (XPS). It counts from the Fermi level. For a shift from a gas, the clean face's work function is added. A shift is this line less the other, so that a positive one is a higher binding energy. Its initial-state part is the change in the depth of the shell's Kohn–Sham level without a hole, and its final-state part is the rest, which is negative where the hole is better screened. Satellites, multiplets and vibrations are left out.", "method": "Plane-wave PAW DFT in VASP 6.6.1, in r²SCAN, RPBE and PBEsol, all on that one structure, with a cutoff of 450 eV, real-space projectors, Gaussian smearing of 0.15 eV, a Γ-centred 3×3 mesh, and the Coulomb kernel cut off across the vacuum. The PAW files are Ti_sv, Si_GW, B and H. Each energy is the difference of two self-consistent total energies, with and without the hole (ΔSCF). The hole is spherical and has no spin, and the rest of the core is frozen. The runs have no spin. The electron goes to the Fermi level. Our own classical correction, for a charge and its mirror image with the calculated dipole, takes out the repulsion of the hole's periodic images. Charges are Bader's, from critic2, and count the hole's own. They're only a rough guide to a shift, since a hole makes its atom's basin swell, and the border between two atoms of one element moves easily. So a species' gain of Bader electrons overstates what the hole draws from the slab, most of all where its atom is bonded to the surface. A bond here is a distance within about 0.4 Å of the sum of two covalent radii.", "scale": "The calculation gives only differences, so each functional is made to match one measured line of each element, which no shift depends on: B 1s at 199.98 eV in BCl3 gas (as given by Beach, 1985); Ti 2p3/2 at 453.8 eV from the Fermi level in titanium (as given by the X-Ray Data Booklet); Si 2p3/2 at 107.1 eV in SiH4 gas (our estimate from the 107.3 eV that Ozaki et al., 2016 give for Si 2p, which we take for the doublet's centre).", "known_errors": "Our lab check was on faces of metals, clean and with atoms or small molecules. r²SCAN missed 19 measured shifts of the substrate's own top atoms by 0.07 eV on average, or 20% of their mean size (RPBE by 0.06 eV and PBEsol by 0.06 eV), and by 0.1 at most, and had the right sign in 15 of the 15 of 0.2 eV or more. It missed 34 binding energies by 0.20 eV on average, or 0.05% (RPBE by 0.26 eV and PBEsol by 0.27 eV), and by 0.7 at most. In a change of those from one species or surface to another it missed by 0.29 eV, or 23% of the changes' mean size. That met our own marks. It had no case like this one, with such a species on this sort of substrate, so these values' errors may be larger. The scale of Ti is set in a metallic crystal, and carries over to other materials less well. On such scales r²SCAN's binding energies of gases were off from measurements by -0.1 to +0.1 eV for Sn, -1.2 to -0.3 eV for Ti, -1.1 to -0.3 eV for Cr, +0.3 to +0.4 eV for Fe and +0.2 to +0.9 eV for Co (at most 0.3%), and no other element was tested. A distance between such a line and another element's has that error too, and shifts between like compounds should be surer. On the molecules by which we chose the PAW files, r²SCAN's shifts differed on average from those of all-electron PySCF, whose whole core relaxes, by 0.10 eV for B (3%; 5 molecules; 0.12 eV in the final-state part alone), 0.09 eV for Ti (3%; 3 molecules; 0.10 eV in the final-state part alone) and 0.18 eV for Si (7%; 6 molecules; 0.11 eV in the final-state part alone). In tests on Al, Cu or Ru, a line moved by 0.02 eV on average and 0.07 at most with the holes twice as far apart, at the same coverage (6 holes, in PBEsol); by 0.01 eV on average and 0.02 at most with a finer k-mesh (6 holes, in PBEsol); by 0.04 eV on average and 0.14 at most with a cutoff of 600 eV and exact projectors (6 holes, in r²SCAN). At the top of a tall species the holes' distance moved one by 0.11 eV. No thicker slab of a metal was tested. No shift of a surface species from a free molecule was checked against measurements, and such a one also has the error of the face's vacuum level. The lines are for this coverage, and include the field of the species in the other cells. In three PBEsol tests outside metals, a quarter of the coverage moved a line by 0.14 to 0.37 eV, or 14 to 27% of the species' change to the vacuum level. A line also depends on its structure: bonds 0.02 Å shorter moved one molecule's Hf 4f by 0.22 eV.", "substrate": {"about": "Its own lines are of a hole in a supercell of 108 atoms of the bulk crystal, at the slab's calculated lattice. The scales' crystals have lattices of their own, so even a pure metal's line can differ a little from the one that sets its scale.", "binding_energy_eV": {"Ti 2p3/2": {"r²SCAN": 453.35, "RPBE": 453.39, "PBEsol": 453.36}, "Si 2p3/2": {"r²SCAN": 98.97, "RPBE": 99.08, "PBEsol": 99.16}}, "clean_face's_work_function_eV": {"r²SCAN": 3.76, "RPBE": 3.66, "PBEsol": 3.84}, "work_function_with_the_species_in_r²SCAN_eV": 3.7}, "lines": [{"line": "B 1s", "atom": "B1", "which_is": "B in B2H6, bonded to 4 H and B, and to Ti of the surface", "atoms_like_it_with_itself": 1, "bond_lengths_ang": {"H": [1.21, 1.21, 1.32, 1.33], "B": [1.74], "surface Ti": [2.37]}, "height_over_the_clean_face's_outermost_heavy_atom_ang": 2.3, "binding_energy_eV": {"r²SCAN": 189.9, "RPBE": 190.14, "PBEsol": 190.01}, "shifts": [{"from": "free B2H6's B bonded to 4 H and B", "eV": {"r²SCAN": -3.14, "RPBE": -3.3, "PBEsol": -3.16}, "initial-state_part_in_r²SCAN_eV": 0.93, "final-state_part_in_r²SCAN_eV": -4.07}], "in_r²SCAN": {"bader_charge_without_and_with_the_hole_e": [1.71, -0.39], "species'_gain_of_bader_electrons_with_the_hole": 0.92, "correction_for_the_hole's_images_already_included_eV": 0.0}}, {"line": "B 1s", "atom": "B2", "which_is": "B in B2H6, bonded to 4 H and B", "atoms_like_it_with_itself": 1, "bond_lengths_ang": {"H": [1.19, 1.19, 1.31, 1.32], "B": [1.74]}, "height_over_the_clean_face's_outermost_heavy_atom_ang": 4.0, "doubt": "The hole draws much of an electron from the slab, although it lies over 4 Å above the surface. That state may be weak in a spectrum, whose main line would then lie higher.", "binding_energy_eV": {"r²SCAN": 189.53, "RPBE": 189.8, "PBEsol": 189.61}, "shifts": [{"from": "free B2H6's B bonded to 4 H and B", "eV": {"r²SCAN": -3.51, "RPBE": -3.64, "PBEsol": -3.55}, "initial-state_part_in_r²SCAN_eV": 0.13, "final-state_part_in_r²SCAN_eV": -3.64}], "in_r²SCAN": {"bader_charge_without_and_with_the_hole_e": [1.8, -0.28], "species'_gain_of_bader_electrons_with_the_hole": 0.96, "correction_for_the_hole's_images_already_included_eV": -0.02}}, {"line": "Ti 2p3/2", "atom": "Ti3", "which_is": "surface Ti bonded to 2 H and 8 Si, and to B of the species", "atoms_like_it_with_itself": 1, "bond_lengths_ang": {"H": [2.07, 2.08], "Si": "2.52 to 3.04", "species B": [2.37]}, "height_over_the_clean_face's_outermost_heavy_atom_ang": 0.0, "binding_energy_eV": {"r²SCAN": 453.8, "RPBE": 453.83, "PBEsol": 453.81}, "shifts": [{"from": "the substrate's own line", "eV": {"r²SCAN": 0.45, "RPBE": 0.44, "PBEsol": 0.45}, "initial-state_part_in_r²SCAN_eV": 0.8, "final-state_part_in_r²SCAN_eV": -0.35}], "in_r²SCAN": {"bader_charge_without_and_with_the_hole_e": [1.25, 0.84], "correction_for_the_hole's_images_already_included_eV": 0.0}}], "agreement_of_the_functionals": {"shifts_whose_sign_they_agree_on": 3, "shifts_whose_sign_they_disagree_on": 0, "their_mean_span": "0.10 eV, or 4% of the shifts' mean size"}, "clean_face's_top_atoms'_binding_energies_in_r²SCAN_eV": ["Ti bonded to 8 Si, 0.1 Å deep: 453.74", "Ti bonded to 10 Si, 2.2 Å deep: 453.35", "Ti bonded to 10 Si, 2.1 Å deep: 453.68"], "structure": {"about": "In Å, with z along the outward normal. The atoms with lines are numbered, and the rest of the species and the slab's nearest atoms follow.", "cell_ang": [[12.547, 0.0, 0.0], [-1.763, 12.492, 0.0], [0.0, 0.0, 22.0]], "atoms": ["B1 0.00 0.00 0.00", "B2 0.08 -0.43 1.69", "Ti3 -0.05 0.28 -2.36", "H -0.92 -0.75 2.24", "H 0.20 -1.16 0.59", "H 1.14 -0.40 2.23", "H 0.99 0.41 -0.57", "H -0.12 0.73 1.11", "H -1.07 0.05 -0.56", "Si -0.49 1.58 -4.48", "Si 0.46 -1.07 -4.48", "Si 0.82 -2.23 -2.34", "Si -2.82 0.98 -2.44", "Si 1.67 2.46 -2.45", "Si 2.90 -0.43 -2.45", "Si -0.93 2.96 -2.29", "Si -1.73 -2.13 -2.43", "Ti -2.25 -0.56 -4.43", "Ti 2.25 1.00 -4.47"]}, "run_times": ["the ground state of a slab in VASP, in PBEsol and then RPBE and then r²SCAN (104 atoms): 2,898 s on 16 vCPUs (Intel Xeon).", "a core hole of a slab in VASP, in PBEsol and then RPBE and then r²SCAN, 3 runs (104 atoms): 3,394 to 4,803 s each on 16 vCPUs (AMD EPYC, Intel Xeon)."]}